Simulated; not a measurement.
{"formula": "Ba2SrAg3O6", "space_group": "P4/mmm", "property": "electric field gradients and quadrupole couplings", "method": {"name": "r²SCAN", "program": "dft", "known_error": "In our tests on 74 crystals, 83 quadrupole couplings of various elements lay typically 10% from the measured ones, and within 25% four times in five, though small ones can be far off."}, "notes": ["The gradients are for atoms at rest. Vzz is the tensor's principal value of largest size. A coupling is the size of eQVzz/h, for the isotope's tabulated quadrupole moment Q (Stone, IAEA, INDC(NDS)-0833, 2021). A site's number counts its element's sites in the structure's order."], "caution": "Some of these results are doubtful; see the notes after them.", "values": {"sites": {"Ag1": {"Vzz_1e21_V_per_m2": -24.0, "asymmetry": 0.0}, "Ag2": {"Vzz_1e21_V_per_m2": -2.88, "asymmetry": 0.0}, "Ba": {"Vzz_1e21_V_per_m2": 10.2, "asymmetry": 0.0, "isotope": "137Ba", "quadrupole_coupling_size_MHz": 58.3, "highest_NQR_line_MHz": 29.2}, "Sr": {"Vzz_1e21_V_per_m2": -3.69, "asymmetry": 0.0, "isotope": "87Sr", "quadrupole_coupling_size_MHz": 27.2, "highest_NQR_line_MHz": 4.54}, "O1": {"Vzz_1e21_V_per_m2": 8.44, "asymmetry": 0.0, "Vzz_axis": "along c (towards a neighbouring Ag)", "isotope": "17O", "quadrupole_coupling_size_MHz": 5.22, "highest_NQR_line_MHz": 1.57}, "O2": {"Vzz_1e21_V_per_m2": 18.0, "asymmetry": 0.09, "Vzz_axis": "at right angles to c (towards a neighbouring Ag)", "isotope": "17O", "quadrupole_coupling_size_MHz": 11.1, "highest_NQR_line_MHz": 3.33}}}, "structure": {"cell": {"a": 4.072, "c": 12.489}, "sites": [["Ag", "1a", 0, 0, 0], ["Ag", "2g", 0, 0, 0.3613], ["Ba", "2h", 0.5, 0.5, 0.2025], ["Sr", "1d", 0.5, 0.5, 0.5], ["O", "2g", 0, 0, 0.1611], ["O", "4i", 0, 0.5, 0.3669]], "relaxed_in": "r²SCAN", "starting_structure": "a calculated one from the Alexandria database"}, "ground_state": {"method": "r²SCAN", "program": "dft", "energy_above_hull_meV_per_atom": 64, "magnetic_order": "none"}, "notes_on_the_results": {"notes": ["By Löwdin's projections, O1's p orbital along the axis of Vzz holds 1.56 electrons, and the two across it 1.74 each on average; O2's p orbital along the axis of Vzz holds 1.39 electrons, and the two across it 1.80 each on average. These counts move charge from anions to cations, so they compare only between sites with like neighbours, and to about 0.03 electron. In our tests such counts followed large changes of a gradient, but not always those of about 10%.", "At Ag1, Ag2, Ba and Sr, a coarser mesh of k-points may change the gradient by up to a quarter, or by 0.04 × 10²¹ V/m² where it is small.", "The remaining notes are on the crystal's structure and ground state.", "By the formula's charges, there are holes on its Ag or its anions, which r²SCAN may spread too far. So the real crystal may have moments or a gap, as most other salts with such holes do in our calculations."]}, "run_times": {"this_property": ["r²SCAN single point with electric field gradients (12 atoms, 968 k-points): 8 s on 16 vCPUs (AMD EPYC).", "r²SCAN single point with electric field gradients (12 atoms, 432 k-points): 20 s on 4 vCPUs (AMD EPYC).", "r²SCAN single point (12 atoms, 432 k-points): 20 s on 4 vCPUs (AMD EPYC).", "Together these used 4.8 vCPU-minutes."]}}